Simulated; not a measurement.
{"formula": "Ca2Pd4AgSb3", "space_group": "P-4m2", "property": "Bader charges", "method": {"name": "r²SCAN, with Bader's analysis of the density", "program": "our DFT code", "known_error": "In our tests on over 100 crystals, our DFT code's and VASP's mean charges of an element differed by 0.01 e in the median, and by about 0.3 e at most, in perchlorates, where our DFT code's match a calculation with all the electrons."}, "notes": ["Sites are numbered by element in the order of the structure's list, and are given only where an element's atoms differ by 0.05 e or more.", "A Bader charge is not an oxidation state: in a salt it's usually smaller, and in an alloy it also counts how the atoms share the space.", "Our own script averages the atoms' charges, and gives any maximum of the density on a bond between two like atoms of a non-metal or metalloid to those atoms.", "Electrons between the atoms, as in an electride, count as an atom's unless the density has a maximum there.", "The values leave out spin–orbit coupling."], "values": {"mean_charges_e": {"Ca": 1.47, "Pd": -0.65, "Ag": -0.1, "Sb": -0.08}, "charges_of_unlike_sites_e": {"Pd1": -0.55, "Pd2": -0.55, "Pd3": -0.75}, "mean_basin_volumes_Å3": {"Ca": 15.0, "Pd": 22.5, "Ag": 20.4, "Sb": 26.0}}, "structure": {"cell": {"a": 4.48, "c": 10.876}, "sites": [["Ca", "2g", 0, 0.5, 0.2492], ["Pd", "1a", 0, 0, 0], ["Pd", "1b", 0.5, 0.5, 0], ["Pd", "2g", 0, 0.5, 0.6339], ["Ag", "1c", 0.5, 0.5, 0.5], ["Sb", "1d", 0, 0, 0.5], ["Sb", "2g", 0, 0.5, 0.8675]], "relaxed_in": "r²SCAN", "starting_structure": "a calculated one from the Alexandria database"}, "ground_state": {"method": "r²SCAN", "program": "our DFT code", "energy_above_hull_meV_per_atom": 43, "magnetic_order": "none"}, "run_times": {"this_property": ["Our DFT code, r²SCAN single point with Bader charges (10 atoms, 384 k-points): 57 s on 4 vCPUs (Intel Xeon)."]}}